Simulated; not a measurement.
{"material": "amorphous SiO₂/largely crystalline HfO₂ with an oxide layer of 75% Ga and 25% Eu", "family": "dipole layers between amorphous silica and largely crystalline hafnia", "design": {"dopant": "Eu", "codopant": "Ga", "share": 75}, "added_cations_1e14_per_cm2": {"Eu": 1.81, "Ga": 5.44}, "method": "Learned potentials made this structure. NEP89 quenched the two films, and PET-MAD relaxed them, and then, with every mass set to 25 u, melted the middle of the stack at 5000 K, held it at 3200 K for 4.5 ps, cooled it to 1400 K in 9 ps and then to 100 K, and relaxed it. r²SCAN in VASP at 420 eV (PAW, Γ point, dipole correction) then relaxed it for up to 12 steps, towards 0.12 eV/Å. Atoms tagged 0 stayed where the potentials put them, and those tagged 2 moved as one body. A threshold shift is the vacuum step of a blank, which is the same stack with a layer of HfO₂, less this stack's. The learned potential is poor for open 4f shells, so it melted Y in place of Eu, and only the DFT relaxation tells the two apart. There Eu is trivalent, with its 4f electrons held in the core, so their levels are left out of the gap. Our DFT code has no PAW file of Eu, Gd or Yb with 4f in the core, so VASP calculated these cells. The undoped ones are our DFT code's.", "check_against_measurements": "This method missed its check: for six elements, differences between mean shifts were 0.32 V off, where 0.25 was allowed and predicting no change gives 0.44. That supports a large change's direction, and not its size. The other quantities are unchecked. No measured shift was compared for Eu. No measured shift was compared for Ga.", "limits": "There is no silicon channel, gate metal or fixed charge, and the layer was put at the interface by hand. The potentials have no explicit long-range electrostatics. PET-MAD's energies favour large dipoles more than r²SCAN's do, so it probably exaggerates differences between layers. The slab's free faces can set its gap. The melt's height is fixed by an assumed volume for each oxide, which the added thickness mostly repeats.", "note": "This is one small glass. Its step scatters from glass to glass by 0.6 to 1.2 V, depending on the layer, so only the mean of many is a prediction. A state's shares are of its weight inside VASP's PAW spheres, and another division would give other shares.", "zero_of_the_shifts": "The blank only adds HfO₂ to HfO₂, which should shift nothing, yet its vacuum step lies 0.26 ± 0.05 V from that of the stack with no layer, for an unknown cause. So the zero of these shifts is unsure by about that much, and those from the blank were mostly more negative than the measured ones. This layer's mean shift is negative from the blank and positive from the stack with no layer, so the calculation doesn't show which way it moves a threshold.", "threshold_shift_of_all_cells_V": {"mean": -0.096, "standard_error": 0.076, "cells": 128, "mean_from_the_stack_with_no_layer": 0.169}, "r2SCAN": {"vacuum_step_hafnia_less_silica_eV": -2.535, "slab_gap_eV": 3.95, "highest_filled_state_shares": {"O": 0.94, "Si": 0.0, "Hf": 0.0, "Ga": 0.0, "Eu": 0.05}, "lowest_empty_state_shares": {"O": 0.19, "Si": 0.0, "Hf": 0.72, "Ga": 0.08, "Eu": 0.01}, "threshold_shift_V": 1.39, "largest_force_left_eV_per_angstrom": 0.05, "dopants": {"Eu": {"effective_coordination_number": 4.98, "oxygen_bond_angstrom": 2.317, "share_of_its_oxygens_on_Si": 0.5, "share_of_its_oxygens_on_Hf": 0.4}, "Ga": {"effective_coordination_number": 4.0, "oxygen_bond_angstrom": 1.858, "share_of_its_oxygens_on_Si": 0.4, "share_of_its_oxygens_on_Hf": 0.55}}, "Si_O_Si_bridges": 41, "oxygens_on_one_Si": 14, "O_O_bonds": 0}, "structure_from_the_learned_potentials": {"cell_angstrom": [10.5, 10.5, 28.0], "elements": "O O O O O O O O O Si O O Si Si O Si Si Si O O O O O O O Si O O O O O Si O O O O O O O O O O Si Si Si O Si O O O Si O O O Si Si O O Si Si Si O Si O Si Si O O Si O Si Si O Hf O O Hf Hf Hf O O Hf Hf O O O O Hf O O O O Hf Hf Hf Hf Hf O O O O Hf Hf O O O Hf O Hf O O O Hf Hf O O Hf O O Hf O Hf O O O Hf Hf O O O O O O Hf O O O O O O O O O O O O O O Ga O O O Eu O O Eu O Ga Ga Ga O O Ga Ga", "tags": "01101110110101000101001000100111001000011100110111111101000100000100111121112212122111121122111111222112222212221121222222121221111122122212111111111111111111111111", "positions_angstrom": [[2.528, 2.356, 7.553], [3.227, 8.817, 10.331], [8.764, 9.804, 10.634], [9.384, 2.866, 5.28], [4.86, 2.563, 13.13], [0.589, 4.386, 11.185], [3.65, 6.624, 15.072], [5.701, 1.542, 7.938], [4.979, 2.028, 10.48], [1.915, 8.107, 9.705], [9.777, 0.232, 5.55], [1.448, 6.877, 10.671], [1.121, 2.605, 8.327], [0.289, 8.773, 14.4], [4.651, 5.591, 5.01], [5.046, 5.304, 8.165], [5.757, 1.38, 6.325], [9.778, 9.246, 9.516], [10.267, 6.33, 7.366], [9.499, 2.301, 11.473], [6.161, 8.542, 7.668], [0.676, 4.146, 8.17], [4.392, 8.025, 12.59], [8.3, 8.687, 5.998], [2.06, 7.514, 8.151], [2.782, 2.344, 5.934], [4.667, 0.023, 12.052], [6.246, 7.569, 5.225], [6.214, 5.723, 7.133], [8.416, 6.824, 11.735], [0.878, 9.365, 9.752], [1.672, 5.534, 11.542], [2.756, 3.814, 5.246], [6.211, 10.37, 5.851], [7.461, 2.462, 9.755], [10.495, 1.789, 7.486], [9.468, 9.701, 8.004], [2.093, 6.323, 5.841], [4.251, 1.66, 5.712], [5.731, 8.809, 10.323], [1.15, 2.196, 9.908], [7.163, 6.846, 9.442], [6.706, 8.83, 6.171], [8.045, 3.649, 5.867], [4.467, 9.051, 11.34], [6.996, 1.456, 12.102], [3.29, 5.213, 5.829], [1.901, 8.03, 16.84], [1.313, 2.36, 12.734], [4.724, 6.677, 8.99], [5.359, 1.496, 11.963], [5.531, 4.04, 8.996], [9.616, 7.641, 9.562], [3.192, 5.053, 11.481], [1.117, 7.121, 6.88], [7.924, 2.586, 11.321], [1.428, 1.684, 5.286], [7.371, 4.934, 5.038], [9.78, 4.975, 8.132], [0.562, 2.758, 11.35], [6.162, 5.963, 5.527], [6.855, 2.518, 5.89], [9.676, 9.382, 6.434], [8.59, 4.231, 7.306], [10.389, 1.69, 5.854], [5.916, 7.788, 9.078], [3.717, 4.89, 7.359], [0.492, 8.458, 6.188], [8.576, 6.585, 10.115], [9.133, 5.171, 9.599], [5.919, 2.497, 9.241], [2.802, 7.935, 15.464], [3.672, 9.004, 22.99], [3.565, 4.296, 17.294], [3.881, 7.887, 18.648], [5.394, 5.321, 17.349], [1.923, 2.603, 22.559], [1.924, 7.852, 22.557], [0.201, 4.122, 17.551], [7.175, 6.563, 22.926], [0.229, 2.694, 19.068], [3.672, 5.188, 21.459], [5.424, 7.852, 22.558], [6.108, 2.982, 16.213], [4.12, 8.941, 15.559], [10.051, 9.025, 13.03], [7.244, 5.393, 19.293], [0.177, 10.439, 21.459], [9.054, 8.217, 17.292], [1.884, 8.489, 14.246], [0.171, 3.754, 22.983], [5.422, 9.319, 21.17], [2.001, 1.534, 18.833], [5.412, 1.336, 18.92], [5.391, 6.655, 18.907], [0.274, 9.479, 17.508], [7.166, 4.104, 17.517], [5.513, 0.053, 17.3], [0.174, 6.564, 22.926], [3.675, 1.314, 22.932], [1.924, 4.068, 21.168], [7.31, 9.427, 17.542], [5.602, 7.942, 14.202], [8.926, 9.323, 21.166], [1.926, 1.341, 20.978], [8.927, 6.594, 20.972], [8.923, 2.601, 22.552], [0.174, 9.006, 22.983], [8.944, 1.63, 18.847], [7.171, 3.752, 22.979], [5.42, 1.34, 20.972], [7.175, 1.313, 22.923], [8.979, 6.81, 18.867], [2.128, 6.944, 18.772], [5.423, 6.591, 20.974], [8.67, 5.654, 17.124], [5.422, 2.602, 22.553], [8.923, 4.071, 21.164], [8.929, 1.343, 20.97], [0.173, 5.188, 21.457], [1.926, 6.59, 20.974], [7.174, 10.436, 21.457], [0.256, 0.208, 19.221], [3.674, 3.755, 22.985], [2.093, 0.14, 17.353], [7.172, 5.188, 21.457], [3.674, 10.437, 21.463], [10.462, 5.391, 19.208], [0.35, 7.955, 18.959], [7.038, 7.925, 18.83], [3.658, 5.393, 19.31], [3.676, 0.346, 19.415], [1.926, 9.316, 21.166], [8.925, 7.854, 22.554], [7.181, 0.137, 19.318], [3.673, 6.563, 22.929], [0.174, 1.313, 22.929], [5.421, 4.069, 21.163], [5.992, 6.03, 13.648], [7.174, 9.004, 22.983], [7.02, 2.665, 18.915], [8.944, 3.076, 17.34], [1.821, 2.867, 17.173], [0.392, 4.148, 15.421], [3.956, 2.698, 18.458], [7.05, 8.801, 13.27], [1.922, 5.442, 17.422], [8.638, 5.608, 14.356], [8.489, 6.992, 15.765], [7.513, 4.025, 11.929], [6.91, 8.02, 15.919], [3.624, 1.219, 15.306], [1.709, 2.378, 14.845], [8.905, 0.208, 17.424], [1.435, 5.761, 13.186], [3.918, 5.181, 13.427], [3.526, 3.834, 15.231], [8.47, 8.885, 12.172], [4.909, 2.481, 14.967], [3.784, 10.424, 16.571], [10.245, 7.326, 15.08], [0.12, 9.932, 15.509], [0.029, 5.564, 14.328], [7.585, 5.534, 12.858]]}, "structure_after_r2SCAN": {"cell_angstrom": [10.5, 10.5, 28.0], "elements": "O O O O O O O O O Si O O Si Si O Si Si Si O O O O O O O Si O O O O O Si O O O O O O O O O O Si Si Si O Si O O O Si O O O Si Si O O Si Si Si O Si O Si Si O O Si O Si Si O Hf O O Hf Hf Hf O O Hf Hf O O O O Hf O O O O Hf Hf Hf Hf Hf O O O O Hf Hf O O O Hf O Hf O O O Hf Hf O O Hf O O Hf O Hf O O O Hf Hf O O O O O O Hf O O O O O O O O O O O O O O Ga O O O Eu O O Eu O Ga Ga Ga O O Ga Ga", "tags": "01101110110101000101001000100111001000011100110111111101000100000100111121112212122111121122111111222112222212221121222222121221111122122212111111111111111111111111", "positions_angstrom": [[2.528, 2.356, 7.553], [3.246, 8.712, 10.423], [8.863, 9.818, 10.647], [9.384, 2.866, 5.28], [4.989, 2.487, 13.004], [0.636, 4.306, 11.234], [3.977, 6.361, 14.907], [5.701, 1.542, 7.938], [5.041, 1.952, 10.427], [1.948, 8.05, 9.718], [9.777, 0.232, 5.55], [1.493, 6.773, 10.636], [1.121, 2.605, 8.327], [0.642, 8.548, 14.216], [4.651, 5.591, 5.01], [5.046, 5.304, 8.165], [5.757, 1.38, 6.325], [9.838, 9.25, 9.499], [10.267, 6.33, 7.366], [9.575, 2.195, 11.448], [6.161, 8.542, 7.668], [0.676, 4.146, 8.17], [4.679, 7.859, 12.518], [8.3, 8.687, 5.998], [2.06, 7.514, 8.151], [2.782, 2.344, 5.934], [4.696, -0.063, 12.052], [6.246, 7.569, 5.225], [6.214, 5.723, 7.133], [8.551, 6.773, 11.722], [0.936, 9.333, 9.758], [1.826, 5.404, 11.427], [2.756, 3.814, 5.246], [6.211, 10.37, 5.851], [7.524, 2.395, 9.687], [10.495, 1.789, 7.486], [9.468, 9.701, 8.004], [2.093, 6.323, 5.841], [4.251, 1.66, 5.712], [5.766, 8.845, 10.262], [1.193, 2.15, 9.878], [7.204, 6.852, 9.462], [6.706, 8.83, 6.171], [8.045, 3.649, 5.867], [4.549, 8.961, 11.337], [7.076, 1.296, 12.007], [3.29, 5.213, 5.829], [2.264, 7.774, 16.657], [1.458, 2.21, 12.639], [4.757, 6.669, 9.012], [5.441, 1.368, 11.87], [5.57, 4.04, 8.994], [9.662, 7.646, 9.543], [3.317, 4.883, 11.207], [1.117, 7.121, 6.88], [8.0, 2.445, 11.248], [1.428, 1.684, 5.286], [7.371, 4.934, 5.038], [9.78, 4.975, 8.132], [0.632, 2.666, 11.324], [6.162, 5.963, 5.527], [6.855, 2.518, 5.89], [9.676, 9.382, 6.434], [8.59, 4.231, 7.306], [10.389, 1.69, 5.854], [5.954, 7.778, 9.065], [3.717, 4.89, 7.359], [0.492, 8.458, 6.188], [8.63, 6.588, 10.095], [9.166, 5.159, 9.611], [5.966, 2.493, 9.21], [3.14, 7.675, 15.264], [4.137, 8.72, 22.756], [3.983, 4.05, 17.124], [4.33, 7.586, 18.414], [5.845, 5.01, 17.171], [2.388, 2.32, 22.326], [2.388, 7.568, 22.323], [0.649, 3.86, 17.399], [7.639, 6.279, 22.692], [0.673, 2.405, 18.889], [4.137, 4.904, 21.225], [5.888, 7.568, 22.324], [6.658, 2.746, 15.931], [4.458, 8.687, 15.386], [10.335, 8.869, 12.9], [7.694, 5.107, 19.09], [0.641, 10.155, 21.225], [9.484, 7.963, 17.11], [2.233, 8.249, 14.042], [0.635, 3.47, 22.749], [5.886, 9.035, 20.936], [2.447, 1.261, 18.626], [5.869, 1.054, 18.7], [5.85, 6.369, 18.683], [0.699, 9.208, 17.315], [7.628, 3.824, 17.294], [5.983, -0.224, 17.086], [0.638, 6.281, 22.692], [4.139, 1.03, 22.698], [2.388, 3.784, 20.934], [7.755, 9.155, 17.356], [5.909, 7.751, 14.103], [9.39, 9.039, 20.932], [2.39, 1.057, 20.744], [9.391, 6.31, 20.738], [9.388, 2.318, 22.319], [0.639, 8.722, 22.75], [9.392, 1.36, 18.634], [7.635, 3.468, 22.745], [5.884, 1.056, 20.738], [7.639, 1.029, 22.689], [9.426, 6.546, 18.665], [2.563, 6.686, 18.572], [5.888, 6.307, 20.74], [9.127, 5.39, 16.952], [5.886, 2.318, 22.319], [9.387, 3.787, 20.931], [9.393, 1.059, 20.736], [0.637, 4.904, 21.224], [2.39, 6.306, 20.74], [7.638, 10.152, 21.223], [0.716, -0.073, 19.019], [4.138, 3.471, 22.751], [2.507, -0.094, 17.132], [7.637, 4.904, 21.224], [4.138, 10.153, 21.229], [10.909, 5.123, 19.03], [0.779, 7.68, 18.768], [7.487, 7.638, 18.632], [4.115, 5.123, 19.108], [4.132, 0.064, 19.186], [2.391, 9.032, 20.932], [9.389, 7.571, 22.32], [7.627, -0.15, 19.114], [4.138, 6.279, 22.696], [0.638, 1.029, 22.695], [5.885, 3.785, 20.929], [6.314, 5.875, 13.567], [7.638, 8.72, 22.749], [7.461, 2.368, 18.668], [9.408, 2.813, 17.175], [2.271, 2.634, 17.046], [0.797, 3.888, 15.305], [4.442, 2.402, 18.207], [7.274, 8.811, 13.274], [2.345, 5.193, 17.257], [8.998, 5.316, 14.232], [8.863, 6.73, 15.598], [7.545, 3.864, 11.877], [7.285, 7.743, 15.789], [4.095, 0.988, 15.151], [2.061, 2.031, 14.705], [9.344, -0.06, 17.235], [1.794, 5.582, 13.092], [4.246, 4.926, 13.152], [3.924, 3.622, 15.133], [8.678, 8.836, 12.163], [5.312, 2.317, 14.819], [4.228, 10.18, 16.397], [10.592, 7.103, 14.885], [0.558, 9.71, 15.341], [0.394, 5.291, 14.207], [7.884, 5.352, 12.775]]}, "run_times": ["melt and quench of 2 cells with the learned potential PET-MAD, 64 runs (164 atoms): 3,142 to 5,667 s each on 4 vCPUs (AMD EPYC).", "r²SCAN relaxation in VASP, 128 runs (164 atoms): 1,102 to 7,473 s each on 16 vCPUs (AMD EPYC, Intel Xeon).", "HSE06 single point in VASP, 4 runs (164 atoms): 1,458 to 1,995 s each on 16 vCPUs (AMD EPYC, Intel Xeon)."]}